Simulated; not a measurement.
{"material": "amorphous Si₅₇H₂₆N₁₇ at 2.243 g/cm³", "nominal_atomic_percent": {"H": 26.0, "N": 17.0, "Si": 57.0}, "how_its_cells_were_made": "Learned potentials (NEPs) cooled 6 melts of about 121 atoms (starting temperature 2800 to 3300 K) at 6.2 to 29 K/ps, at the stated density. Of several coolings of each, the amorphous one of lowest energy was annealed by the learned potential PET-MAD. The amorphous ones were 4 from NEP89 and 2 from the NEP fitted to PBEsol. VASP, in r²SCAN+rVV10 without spin, then relaxed each glass's atoms at 0 K. Springs hindered gas molecules from forming while it was hot. The density is an input. So fast a quench leaves far more dangling bonds than a real film has, and the composition may really crystallise or unmix.", "cell": "Number 2 of 6. One cell's values scatter about the glass's.", "atoms_in_the_cell": {"H": 32, "N": 20, "Si": 69}, "structure": {"method": "A learned potential's quench, last relaxed in r²SCAN+rVV10 by our DFT code.", "cubic_cell_side_angstrom": 11.855, "positions_angstrom": {"H": [[5.12, 0.5, 0.81], [5.01, 8.72, 11.6], [5.92, 3.7, 6.46], [3.51, 9.45, 6.57], [1.62, 9.51, 2.77], [3.2, 9.03, 10.01], [10.88, 0.2, 8.77], [5.08, 6.75, 7.18], [6.56, 3.58, 8.67], [6.99, 5.59, 5.72], [2.57, 7.8, 5.59], [1.95, 5.4, 5.31], [0.98, 10.36, 6.34], [2.99, 7.01, 4.2], [1.26, 7.74, 8.92], [2.87, 6.78, 8.03], [11.55, 3.42, 11.48], [0.99, 9.13, 0.65], [6.21, 4.73, 10.14], [4.61, 5.37, 5.29], [3.47, 11.82, 5.97], [2.48, 7.13, 1.07], [1.98, 11.65, 4.18], [10.87, 9.48, 11.79], [1.91, 6.8, 11.13], [0.18, 10.44, 9.84], [1.36, 1.87, 4.83], [3.79, 6.5, 1.83], [1.56, 9.04, 9.93], [9.18, 0.95, 8.14], [6.6, 5.8, 8.16], [4.93, 2.81, 3.98]], "N": [[5.97, 5.73, 0.59], [3.3, 7.37, 1.61], [3.44, 2.67, 6.05], [3.84, 4.62, 1.98], [2.37, 9.55, 10.32], [4.88, 1.55, 7.74], [3.81, 4.45, 11.05], [5.59, 10.67, 7.45], [6.36, 5.12, 3.29], [4.79, 6.78, 9.84], [2.65, 7.9, 4.58], [5.48, 2.06, 10.57], [1.55, 4.69, 9.62], [4.14, 11.54, 9.71], [3.21, 2.23, 0.64], [4.08, 4.46, 8.26], [2.89, 2.2, 9.45], [5.94, 2.95, 1.38], [1.43, 4.65, 0.63], [2.23, 11.53, 11.85]], "Si": [[3.0, 3.96, 0.65], [10.45, 2.71, 10.78], [5.92, 8.25, 4.64], [5.2, 5.45, 10.92], [8.11, 5.27, 2.89], [0.42, 4.93, 8.3], [9.48, 6.84, 3.96], [10.53, 1.26, 5.7], [10.67, 7.95, 0.82], [6.28, 0.38, 7.14], [5.65, 9.59, 2.73], [2.26, 9.83, 0.33], [3.45, 2.71, 4.28], [11.74, 7.19, 8.7], [10.72, 10.5, 10.53], [5.52, 4.59, 1.88], [0.73, 4.77, 5.98], [3.05, 0.52, 3.42], [4.85, 9.86, 6.04], [4.94, 1.92, 0.41], [7.83, 0.9, 8.73], [10.83, 11.42, 4.12], [11.54, 6.97, 2.73], [8.92, 3.13, 3.12], [10.76, 7.99, 6.79], [2.48, 11.36, 10.13], [8.19, 8.61, 5.03], [4.42, 1.36, 9.45], [11.39, 1.29, 7.87], [6.95, 0.59, 4.93], [8.53, 8.28, 7.35], [4.99, 11.31, 4.12], [4.11, 8.81, 1.22], [11.85, 9.68, 5.41], [3.29, 1.14, 6.83], [7.68, 6.2, 0.82], [2.22, 0.91, 1.25], [11.69, 0.89, 1.93], [8.72, 5.88, 10.45], [8.41, 8.4, 1.05], [0.74, 4.83, 2.25], [2.78, 4.75, 3.44], [1.07, 5.56, 11.06], [4.23, 6.22, 8.27], [10.53, 5.86, 5.79], [4.66, 3.3, 7.1], [1.21, 8.49, 3.82], [0.19, 2.79, 4.91], [8.04, 0.22, 0.48], [8.49, 2.45, 5.34], [8.07, 6.03, 8.13], [8.56, 10.78, 4.18], [3.05, 3.92, 9.58], [5.66, 8.27, 10.07], [7.73, 10.35, 2.03], [7.91, 8.18, 10.64], [10.59, 3.36, 8.52], [11.2, 3.04, 2.75], [7.39, 11.1, 10.25], [10.88, 6.61, 10.81], [8.45, 3.67, 11.29], [8.97, 9.66, 9.25], [5.4, 10.41, 9.17], [6.96, 2.71, 9.81], [7.63, 2.47, 1.27], [10.35, 0.58, 11.81], [5.89, 5.9, 4.75], [1.76, 1.1, 8.56], [9.08, 4.31, 6.92]]}}, "density": {"method": "It's an input.", "g_per_cm3": 2.24}, "pressure": {"method": "The static pressure at that density, in r²SCAN+rVV10 by our DFT code.", "known_error": "It was within 1.5 GPa of VASP's in 19 films. It depends on the quench, and isn't a prediction of a deposited film's stress.", "gpa": 1.8}, "thermal_conductivity": {"method": "Calculated by the harmonic theory of Allen and Feldman, in r²SCAN+rVV10 without spin, by our plane-wave PAW DFT code. That relaxed the cell's atoms again at its volume, to 0.003 eV/Å, and found its force constants by perturbation theory, at 500 eV and the k-point (¼, ¼, ¼). They were interpolated to 4×4×4 wavevectors. The long-ranged forces of the Born charges are left out in this cell, where the filled and empty levels at that k-point, which may be a defect's, lie within 0.5 eV, and the levels there are smeared by 0.05 eV. A mode's diffusivity sums its couplings to the others by the heat flux, and we gave that sum's delta function a Gaussian's standard deviation of 1.3 meV, which is four spacings of the lower half of the modes. The modes have Bose–Einstein statistics, and the structure is frozen at every temperature. Anharmonicity, the long free paths of sound waves, any electrons' heat and a film's interfaces are left out.", "known_error": "It failed its check, and can read far too low. For 17 films of silicon nitride, silicon and carbon at room temperature, it gave a median 0.7 of the measured value, and 0.4 to 1.0 for eight in ten. It told them apart no better than one constant does. Hydrogenated silicon came out at a third of the measured value, and a bulk diamond-like carbon at under a tenth. Three carbon films read 0.8 to 1.5 at room temperature, and 0.4 to 0.9 at 100 K.", "cautions": ["Some of these results are doubtful; see the notes after them."], "at_300_k_w_per_m_k": 0.616, "along_x_y_and_z_at_300_k_w_per_m_k": [0.558, 0.612, 0.679], "by_temperature_w_per_m_k": {"100 K": 0.351, "150 K": 0.468, "200 K": 0.539, "250 K": 0.585, "300 K": 0.616, "400 K": 0.653, "500 K": 0.673, "600 K": 0.685}, "notes_on_the_results": {"cautions": ["In this cell, halving or doubling the Gaussian changes the value at 100 K by 12%."]}}, "run_times": ["r²SCAN+rVV10 relaxation, perturbation theory and Allen–Feldman sums in our DFT code (121 atoms): 1,600 s on 16 vCPUs (AMD EPYC)."]}